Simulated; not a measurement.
{"formula": "TiNi", "space_group": "Cmcm", "property": "dilute substitutional solute", "of": {"solute": "Cu"}, "method": {"name": "r²SCAN supercell, relaxed in a fixed cell and corrected for its strain", "program": "dft", "known_error": "In pure non-magnetic metals, plain r²SCAN missed 22 measured heats of solution by 0.13 eV on average and up to 0.5, 32 changes of volume by 0.6 Å³ and up to 3.8, with transition metals' the worst, and 18 bindings with a vacancy by 0.07 eV and up to 0.2, and all three heats at saturation were 0.3 to 0.7 eV too high; no compound was checked."}, "notes": ["One atom of Cu took the place of one of Ni or Ti in a supercell of 48 atoms that repeats every 9.3 Å, and the atoms were relaxed in the fixed cell. Each of two unlike sites was calculated."], "structure": {"cell": {"a": 2.903, "b": 9.371, "c": 3.976}, "sites": [["Ti", "4c", 0, 0.1422, 0.25], ["Ni", "4c", 0, 0.4147, 0.25]], "relaxed_in": "r²SCAN", "starting_structure": "a measured one from the Crystallography Open Database"}, "values": {"replaces": "Ni", "heat_of_solution_from_its_element_eV": 0.0, "chemical_potential_of_the_replaced_atom_for_that_heat_from_its_element_eV": -0.76, "heat_of_solution_at_saturation_eV": 0.25, "change_of_volume_Å3_per_solute_atom": 2.1}, "ground_state": {"method": "r²SCAN", "program": "dft", "energy_above_hull_meV_per_atom": 0, "magnetic_order": "none"}, "notes_on_the_results": {"notes": ["Its heat of solution on Ni is 0.00 eV, counted from fcc Cu (space group Fm-3m). That is for the growth of the host that favours the solute most, with a chemical potential, counted from the element at 0 K, of −0.76 eV for Ni, in equilibrium with solid Ti₂Ni from the Materials Project. The heat would be 1.03 eV on Ti, in the growth that favours each. So those differences needn't be site preferences. The Cu prefers the site of Ni to that of Ti by 1.25 eV where the host is grown poorest in Ni, and the site of Ni to that of Ti by 0.79 eV where it is poorest in Ti. At saturation the heat on Ni is 0.25 eV, with chemical potentials, counted from the elements at 0 K, of −0.13 eV for Cu and −0.64 eV for Ni, in equilibrium with solid TiCu from the Materials Project. The higher the heat at saturation, the less dissolves.", "With the Cu on Ni, relaxing moves the nearest atoms: 7 Ti by 0.04 Å outwards; 4 Ni by 0.01 Å inwards. The Cu stays on the site, and as nearest neighbours has 4 Ni at 2.52 to 2.90 Å and 7 Ti at 2.57 to 2.62 Å. By the cell's stress and the host's bulk modulus, each atom of Cu would swell the crystal by 2.1 Å³, or 15% of a mean atom's volume. The Cu has next to no moment.", "On Ti the Cu would change the volume by −4.4 Å³, and has 7 Ni at 2.50 to 2.61 Å and 2 Ti at 2.82 Å.", "No site between the atoms was calculated. Each cell was relaxed again after the Cu had been pushed 0.3 Å off its place, so that no symmetry could hold it. That gained no more than 0.02 eV. A lower form may still have been missed. Zero-point motion and the entropy of vibrations are left out.", "The remaining notes are on the crystal's structure and ground state.", "The crystal's relaxation began in space group P2_1/m with 4 atoms in the primitive cell, and ended within 0.03 Å of the higher symmetry of space group Cmcm."]}, "run_times": {"this_property": ["Choice of a supercell: 3 s on 16 vCPUs (AMD EPYC).", "r²SCAN single point, 3 runs (4 atoms, 2,592 k-points): 35 to 42 s each on 4 vCPUs (AMD EPYC), summing to 1.9 min.", "r²SCAN single point, 4 runs (48 atoms): from 76 s (3×3×3 k-mesh, spin-polarised) to 4.6 min (216 k-points) on 16 vCPUs, summing to 11 min.", "r²SCAN relaxation in a fixed cell, 6 runs (48 atoms, 3×3×3 k-mesh): from 45 s (4 steps) to 81 s (5 steps) on 16 vCPUs (AMD EPYC), summing to 6.5 min.", "Together these used 4.7 vCPU-hours.", "Its runs, timed or not, include those on the perfect crystal, but not any shared ones behind its elements' energies and its competing phases."]}}